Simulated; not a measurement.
{"formula": "ZnInGaO4", "crystal": "ordered InGaZnO4", "space_group": "R3m", "property": "how much a point defect lowers the lattice thermal conductivity", "of": {"defect": "Sb on Zn's site", "site": "3a (0, 0, -0.0004)", "charge": 2, "unpaired_electrons": 1, "guest's_distance_from_that_site_in_r²SCAN_Å": 0.05, "masses_amu": {"Sb": 121.8, "Zn": 65.4}, "1e20_per_cm3_as_percent_of_the_atoms": 0.12}, "series": ["Defects on Zn's site in ordered InGaZnO4, at a charge of +2, as scatterers of heat", "Sb on Zn's site in ordered InGaZnO4, at each charge, as a scatterer of heat", "Sb on Zn's site in different crystals, at a charge of +2, as a scatterer of heat"], "method": {"programs": "VASP 6.6.1 for the forces, phono3py 4.13 for three-phonon scattering and the Boltzmann equation, FourPhonon 1.3 for four-phonon scattering, and our own scripts for the sum over the three lowest branches, isotope scattering (by Tamura's formula), relaxations, force constants and T-matrix", "steps": ["The defect's spin and starting structure were taken from a separate search of ours in VASP, among several structures. By that search's energies in r²SCAN, set against HSE06's band edges, this is its stable charge only for Fermi levels close to 2.21 eV above the valence-band top, in a gap of 3.03 eV.", "It was relaxed in r²SCAN in supercells of 63 and 175 sites, and from r²SCAN's structure in HSE06 and in PBEsol in 63, each at that method's own lattice constants, in a uniform background charge, with its spin held. Its distances and stretching constants are given for the large supercell in r²SCAN, and for the small one in the other two. ", "In each of those, force constants were calculated for the guest and its first neighbours, and for any far-moved or spin-bearing atoms and their neighbours, by moves of ±0.02 Å, with symmetry used for equivalent atoms. In r²SCAN's small supercell that was done for the nearest 15 atoms, out to about the second neighbours, and every method takes the outer ones' part from there. HSE06 and PBEsol take the change from the small supercell to the large one from r²SCAN. Further out, to about 9 Å, the change in the force constants comes from the defect's strain and the pure crystal's third-order constants.", "Each phonon's rate of scattering is the T-matrix's, which holds to all orders for one defect in an endless crystal (after Mingo and others, 2010). It's averaged over the defect's orientations, multiplied by the concentration, and added to the phonon's other rates. A rate that is given for a frequency is a weighted mean over the phonons within about 12% of it, each scaled to it as the fourth power (or within about 20% and as the square, for the pure crystal's). So near a sharp resonance it can be far from the rate at that very frequency. Mass and bonds interfere, so their separate parts don't add up to the whole. A resonance here is a frequency at which one scattering channel's phase shift rises through an odd multiple of π/2, where that channel scatters as strongly as it can. It may be sharp or very broad, and is counted only if the shift goes on by at least 0.1π before it falls back. The shifts are found with the crystal's spectrum smoothed over about 0.2% of its highest frequency, so a resonance that needs a sharper feature of that spectrum, such as a flat band's edge, isn't counted. In 200 tests on coarser grids of frequencies and wavevectors, 96% gave the same result within 3%. In the others the lowest resonance moved by up to 60%, or was found on only one grid.", "The pure crystal was relaxed in each method, at 0 K and with no thermal expansion. HSE06's was relaxed in r²SCAN with the hybrid's change in the forces and stress added, as found in a supercell of 63 atoms.", "Its harmonic force constants come from moving each atom by ±0.02 Å, in r²SCAN in a supercell of 224 atoms. HSE06's and PBEsol's are those, plus the method's own difference from r²SCAN in 63 atoms. Each supercell has one k-point, away from Γ, and a cutoff of 420 eV. The dipoles' long-range part has VASP's Born charges in PBEsol, and the electronic permittivity in r²SCAN from our DFT code. It's multiplied by 1.07 in HSE06 and 0.89 in PBEsol, as fitted to their distant force constants.", "Its third- and fourth-order constants were fitted to the forces in small, randomly shaken supercells, in r²SCAN and in PBEsol. HSE06 has no fit of its own. It takes r²SCAN's, with the third order multiplied by 0.97, the ratio of the two methods' cubic forces in one shaken supercell.", "The conductivity is the lattice's alone, with three-phonon, four-phonon and natural isotope scattering, and is a mean over directions unless one is named. Relaxation times were summed over a mesh of 4,761 wavevectors, except in the three lowest branches, which our own script summed over 6,000 distinct ones that crowd towards Γ. There the three- and four-phonon rates are interpolated, with the three-phonon ones near Γ calculated on meshes two and four times as fine. For longer waves than were calculated, both are taken to fall as the square of the frequency. What the full solution of the Boltzmann equation adds to the relaxation times' result was taken from a mesh of 729 wavevectors, and the tunnelling between branches was added."], "known_error": "This method missed our pass mark against measurements at 300 K. For 11 impurities that give few free carriers, r²SCAN's added thermal resistivity is typically off by a factor of 1.6, either way, where the mark was 1.5. The worst three are off by 2.5 to 3, and the conductivity itself typically by 22%. Of 21 pairs of their samples that differ clearly, 15 are in the right order. A twelfth impurity gave no result. No oxide is in that check. It's much worse for dopants that give free carriers. For five in Si, 3C-SiC and GaN, the measured added resistivity is typically four times r²SCAN's, and can be far more, probably because the carriers' own scattering is left out. So these values aren't those of a crystal with that many free carriers. The change in the force constants is cut off beyond the nearest atoms, in every method alike. Against r²SCAN's own forces for a frozen sound wave, on ten dopants, that put the bonds' part of the scattering off by about 10% in the middle of the acoustic band, and by a typical factor of 1.5 (2.7 at worst) at the lowest frequencies tested, either way. Against published calculations of 12 defects, r²SCAN's added resistivity is within 40% for nine. For three shallow dopants it's about two to four times smaller than theirs, which we haven't explained."}, "results": {"r²SCAN": {"mean_conductivity_at_300_K_without_free_carriers_W_per_m_K": {"pure": 24.6, "1e17 per cm³": 24.6, "1e18 per cm³": 24.0, "1e19 per cm³": 20.8, "1e20 per cm³": 13.3, "1e21 per cm³": 5.73}, "defects_per_cm3_that_lower_it_by": {"a tenth": 5e+18, "half": 1.3e+20}, "with_1e20_defects_per_cm3": {"fall_at_300_K_percent": 46, "added_thermal_resistivity_at_300_K_m_K_per_kW": 34, "conductivity_at_300_K_with_part_of_the_scattering_W_per_m_K": {"the change of mass alone": 22.1, "the change of the bonds alone": 13.8}, "other_conductivities_W_per_m_K": {"across c, at 300 K": {"pure": 27.8, "with_defects": 15.0}, "along c, at 300 K": {"pure": 18.2, "with_defects": 10.1}, "at 200 K": {"pure": 43.5, "with_defects": 19.1}, "at 400 K": {"pure": 17.2, "with_defects": 10.4}, "at 600 K": {"pure": 10.6, "with_defects": 7.29}, "with boundaries that limit free paths to 20 nm, at 300 K": {"pure": 5.76, "with_defects": 4.47}, "with boundaries that limit free paths to 100 nm, at 300 K": {"pure": 10.4, "with_defects": 6.51}, "with boundaries that limit free paths to 1000 nm, at 300 K": {"pure": 17.0, "with_defects": 8.65}}, "below_which_half_of_the_heat_is_carried_by_relaxation_times_at_300_K": {"frequency_THz": {"pure": 1.7}, "free_path_nm": {"pure": 180}}, "mean_scattering_rates_of_phonons_at_300_K_per_ns": {"0.5 THz": {"by_the_defects": 0.58, "by_their_mass_alone": 0.0041, "by_their_bonds_alone": 0.54, "in_the_pure_crystal": 1.8}, "1 THz": {"by_the_defects": 23, "by_their_mass_alone": 0.08, "by_their_bonds_alone": 15, "in_the_pure_crystal": 8.0}, "1.5 THz": {"by_the_defects": 340, "by_their_mass_alone": 0.59, "by_their_bonds_alone": 210, "in_the_pure_crystal": 21}, "2 THz": {"by_the_defects": 160, "by_their_mass_alone": 3.5, "by_their_bonds_alone": 220, "in_the_pure_crystal": 37}, "3 THz": {"by_the_defects": 67, "by_their_mass_alone": 29, "by_their_bonds_alone": 70, "in_the_pure_crystal": 130}, "4 THz": {"by_the_defects": 75, "by_their_mass_alone": 37, "by_their_bonds_alone": 64, "in_the_pure_crystal": 170}}}, "lowest_resonance": {"frequency_THz": 1.6}, "the_guest's_neighbours": [{"to": "3 O", "distance_Å": 2.01, "stretching_constant_eV_per_Å2": 12.8}, {"to": "1 O", "distance_Å": 2.02, "stretching_constant_eV_per_Å2": 9.6}, {"to": "1 O", "distance_Å": 2.29, "stretching_constant_eV_per_Å2": -0.5}], "Zn's_neighbours_in_the_pure_crystal": [{"to": "1 O", "distance_Å": 1.97, "stretching_constant_eV_per_Å2": 5.5}, {"to": "3 O", "distance_Å": 2.0, "stretching_constant_eV_per_Å2": 4.9}, {"to": "1 O", "distance_Å": 2.52, "stretching_constant_eV_per_Å2": -0.7}], "principal_stiffnesses_against_moving_that_atom_alone_eV_per_Å2": {"Sb": [23.2, 25.9, 25.9], "Zn in the pure crystal": [10.4, 10.4, 11.0]}}, "HSE06": {"mean_conductivity_at_300_K_without_free_carriers_W_per_m_K": {"pure": 25.5, "1e17 per cm³": 25.4, "1e18 per cm³": 24.8, "1e19 per cm³": 21.3, "1e20 per cm³": 13.6, "1e21 per cm³": 5.82}, "defects_per_cm3_that_lower_it_by": {"a tenth": 4.7e+18, "half": 1.3e+20}, "with_1e20_defects_per_cm3": {"fall_at_300_K_percent": 47, "added_thermal_resistivity_at_300_K_m_K_per_kW": 34, "conductivity_at_300_K_with_part_of_the_scattering_W_per_m_K": {"the change of mass alone": 22.8, "the change of the bonds alone": 14.1}, "other_conductivities_W_per_m_K": {"across c, at 300 K": {"pure": 28.7, "with_defects": 15.2}, "along c, at 300 K": {"pure": 19.1, "with_defects": 10.5}, "at 200 K": {"pure": 44.8, "with_defects": 19.3}, "at 400 K": {"pure": 17.8, "with_defects": 10.6}, "at 600 K": {"pure": 11.0, "with_defects": 7.5}, "with boundaries that limit free paths to 20 nm, at 300 K": {"pure": 5.88, "with_defects": 4.55}, "with boundaries that limit free paths to 100 nm, at 300 K": {"pure": 10.7, "with_defects": 6.61}, "with boundaries that limit free paths to 1000 nm, at 300 K": {"pure": 17.4, "with_defects": 8.72}}, "below_which_half_of_the_heat_is_carried_by_relaxation_times_at_300_K": {"frequency_THz": {"pure": 1.7}, "free_path_nm": {"pure": 180}}, "mean_scattering_rates_of_phonons_at_300_K_per_ns": {"0.5 THz": {"by_the_defects": 0.61, "by_their_mass_alone": 0.0038, "by_their_bonds_alone": 0.56, "in_the_pure_crystal": 1.7}, "1 THz": {"by_the_defects": 24, "by_their_mass_alone": 0.073, "by_their_bonds_alone": 16, "in_the_pure_crystal": 8.2}, "1.5 THz": {"by_the_defects": 360, "by_their_mass_alone": 0.52, "by_their_bonds_alone": 220, "in_the_pure_crystal": 20}, "2 THz": {"by_the_defects": 170, "by_their_mass_alone": 2.7, "by_their_bonds_alone": 240, "in_the_pure_crystal": 35}, "3 THz": {"by_the_defects": 67, "by_their_mass_alone": 25, "by_their_bonds_alone": 67, "in_the_pure_crystal": 120}, "4 THz": {"by_the_defects": 76, "by_their_mass_alone": 40, "by_their_bonds_alone": 63, "in_the_pure_crystal": 170}}}, "lowest_resonance": {"frequency_THz": 1.5}, "the_guest's_neighbours": [{"to": "2 O", "distance_Å": 1.99, "stretching_constant_eV_per_Å2": 14.4}, {"to": "1 O", "distance_Å": 2.0, "stretching_constant_eV_per_Å2": 13.2}, {"to": "1 O", "distance_Å": 2.02, "stretching_constant_eV_per_Å2": 9.1}, {"to": "1 O", "distance_Å": 2.29, "stretching_constant_eV_per_Å2": -1.0}], "Zn's_neighbours_in_the_pure_crystal": [{"to": "1 O", "distance_Å": 1.98, "stretching_constant_eV_per_Å2": 5.2}, {"to": "3 O", "distance_Å": 2.0, "stretching_constant_eV_per_Å2": 4.9}, {"to": "1 O", "distance_Å": 2.54, "stretching_constant_eV_per_Å2": -0.8}], "principal_stiffnesses_against_moving_that_atom_alone_eV_per_Å2": {"Sb": [23.0, 27.6, 27.7], "Zn in the pure crystal": [10.7, 10.7, 10.9]}}, "PBEsol": {"mean_conductivity_at_300_K_without_free_carriers_W_per_m_K": {"pure": 23.3, "1e17 per cm³": 23.3, "1e18 per cm³": 23.1, "1e19 per cm³": 21.7, "1e20 per cm³": 16.1, "1e21 per cm³": 8.17}, "defects_per_cm3_that_lower_it_by": {"a tenth": 1.6e+19, "half": 3.5e+20}, "with_1e20_defects_per_cm3": {"fall_at_300_K_percent": 31, "added_thermal_resistivity_at_300_K_m_K_per_kW": 19, "conductivity_at_300_K_with_part_of_the_scattering_W_per_m_K": {"the change of mass alone": 21.0, "the change of the bonds alone": 17.2}, "other_conductivities_W_per_m_K": {"across c, at 300 K": {"pure": 26.2, "with_defects": 17.6}, "along c, at 300 K": {"pure": 17.5, "with_defects": 13.1}, "at 200 K": {"pure": 41.0, "with_defects": 24.5}, "at 400 K": {"pure": 16.3, "with_defects": 12.2}, "at 600 K": {"pure": 10.2, "with_defects": 8.31}, "with boundaries that limit free paths to 20 nm, at 300 K": {"pure": 5.48, "with_defects": 4.38}, "with boundaries that limit free paths to 100 nm, at 300 K": {"pure": 9.81, "with_defects": 6.77}, "with boundaries that limit free paths to 1000 nm, at 300 K": {"pure": 16.0, "with_defects": 10.2}}, "below_which_half_of_the_heat_is_carried_by_relaxation_times_at_300_K": {"frequency_THz": {"pure": 1.6}, "free_path_nm": {"pure": 190}}, "mean_scattering_rates_of_phonons_at_300_K_per_ns": {"0.5 THz": {"by_the_defects": 0.1, "by_their_mass_alone": 0.0045, "by_their_bonds_alone": 0.091, "in_the_pure_crystal": 1.9}, "1 THz": {"by_the_defects": 2.3, "by_their_mass_alone": 0.088, "by_their_bonds_alone": 1.8, "in_the_pure_crystal": 8.4}, "1.5 THz": {"by_the_defects": 27, "by_their_mass_alone": 0.66, "by_their_bonds_alone": 15, "in_the_pure_crystal": 22}, "2 THz": {"by_the_defects": 130, "by_their_mass_alone": 4.5, "by_their_bonds_alone": 64, "in_the_pure_crystal": 40}, "3 THz": {"by_the_defects": 77, "by_their_mass_alone": 38, "by_their_bonds_alone": 77, "in_the_pure_crystal": 120}, "4 THz": {"by_the_defects": 70, "by_their_mass_alone": 30, "by_their_bonds_alone": 57, "in_the_pure_crystal": 190}}}, "lowest_resonance": {"frequency_THz": 2.1}, "the_guest's_neighbours": [{"to": "3 O", "distance_Å": 2.01, "stretching_constant_eV_per_Å2": 12.8}, {"to": "1 O", "distance_Å": 2.02, "stretching_constant_eV_per_Å2": 10.0}, {"to": "1 O", "distance_Å": 2.26, "stretching_constant_eV_per_Å2": 0.3}], "Zn's_neighbours_in_the_pure_crystal": [{"to": "1 O", "distance_Å": 1.97, "stretching_constant_eV_per_Å2": 5.4}, {"to": "3 O", "distance_Å": 2.0, "stretching_constant_eV_per_Å2": 4.7}, {"to": "1 O", "distance_Å": 2.52, "stretching_constant_eV_per_Å2": -0.7}], "principal_stiffnesses_against_moving_that_atom_alone_eV_per_Å2": {"Sb": [23.3, 25.3, 25.6], "Zn in the pure crystal": [10.0, 10.0, 10.5]}}}, "agreement": "At 300 K, 1e20 of these defects per cm³ lower the mean conductivity by 46% in r²SCAN, 47% in HSE06 and 31% in PBEsol. So the methods roughly agree on the added resistivity, whose largest value is 1.79 times the smallest. Beside that of the Zn that it replaces, the guest's mean stiffness is 135% higher in r²SCAN, 142% higher in HSE06 and 144% higher in PBEsol. In every method the change of the bonds alone scatters more than that of mass. The lowest resonance is at 1.6 THz in r²SCAN, 1.5 THz in HSE06 and 2.1 THz in PBEsol.", "structure": {"host": {"cell_in_Å": {"r²SCAN": {"a": 3.317, "c": 25.809}, "HSE06": {"a": 3.313, "c": 25.837}, "PBEsol": {"a": 3.317, "c": 25.791}}, "sites_in_r²SCAN": [["Zn", "3a", 0.0, 0.0, -0.0004], ["In", "3a", 0.0, 0.0, 0.2153], ["Ga", "3a", 0.0, 0.0, 0.4313], ["O", "3a", 0.0, 0.0, 0.0973], ["O", "3a", 0.0, 0.0, 0.3548], ["O", "3a", 0.0, 0.0, 0.507], ["O", "3a", 0.0, 0.0, 0.9232]], "starting_structure": "a calculated one from the Materials Project"}, "the_guest's_place_in_r²SCAN_as_fractions_of_the_cell": [0.999, 0.999, 0.001], "nearby_atoms_in_r²SCAN_in_Å_from_the_guest_with_x_along_a_and_y_in_the_plane_of_a_and_b": [["Sb", 0.0, 0.0, 0.0], ["O", -1.69, -0.97, 0.48], ["O", 0.0, 1.95, 0.48], ["O", 1.69, -0.97, 0.48], ["O", 0.0, 0.01, -2.02], ["O", 0.0, 0.0, 2.29], ["Ga", -1.7, -0.98, 2.59], ["Ga", 0.0, 1.96, 2.59], ["Ga", 1.7, -0.98, 2.59], ["Zn", 1.69, -2.98, -0.09], ["Zn", -1.68, -2.98, -0.09], ["Zn", 1.74, 2.95, -0.09], ["Zn", -1.74, 2.95, -0.09], ["Zn", 3.43, 0.04, -0.09], ["Zn", -3.42, 0.03, -0.09]]}, "notes": {"on all the methods": ["These values are for this defect alone, spread at random, with no clusters or precipitates. The higher concentrations may be far more than the crystal can dissolve.", "A charged defect comes with free carriers or with other defects that balance its charge, and their own scattering is left out, as is any heat that carriers conduct. For a shallow dopant, the free carriers can scatter more than the dopant does.", "The charge's pull on the ions is included only within the supercell. In 16 tests in r²SCAN, carrying it on to 11 Å by Coulomb's law typically raised the added resistivity by about 10% (from −4 to +21%), so it's probably a little low here, unless other charges screen that pull. The rates at the lowest frequencies typically rose by half, and at most nearly threefold, while some others fell. In 56 more tests it moved the lowest resonance by over 10% in about a tenth, and at most by a factor of two.", "Scattering by the defect's spin, or by its hopping between equivalent distortions, is left out.", "In r²SCAN the defect has less symmetry in the small supercell than in the large one. So where HSE06 and PBEsol split neighbours or stiffnesses that are alike in r²SCAN, that's probably their small supercell's doing.", "Spin–orbit coupling is left out.", "In r²SCAN, the added resistivity at 1e20 per cm³ changes by 0.37% without the finest mesh of wavevectors, by relaxation times, and by 1.6% if the second neighbours' own force constants come from the strain alone.", "The real material's atoms are disordered, which scatters phonons strongly. This ordered model conducts much better, so a defect lowers its conductivity by a larger share.", "The pure crystal's own force constants and scattering rates were calculated once beforehand, in 1,491 core-hours, which the runs below leave out.", "VASP prints its BRMIX warning once in a charged cell's first, rough run, since that starts from neutral atoms' density. That one is harmless."]}, "run_times": ["r²SCAN relaxation in VASP, 2 runs (63 atoms): 383 to 1,631 s each on 16 vCPUs (AMD EPYC, Intel Xeon).", "r²SCAN force constants in VASP, 5 runs (63 atoms): 1,794 to 2,934 s each on 16 vCPUs (AMD EPYC, Intel Xeon).", "the change in the force constants, and the supercell's stability, 4 runs: 1 to 2 s each on 4 vCPUs (AMD EPYC, Intel Xeon).", "r²SCAN relaxation in VASP, 2 runs (175 atoms): 1,080 to 2,887 s each on 32 vCPUs (AMD EPYC, Intel Xeon).", "r²SCAN force constants in VASP, 4 runs (175 atoms): 5,327 to 10,183 s each on 32 vCPUs (AMD EPYC).", "the T-matrix, and the Boltzmann equation in phono3py, 3 runs: 199 to 278 s each on 16 vCPUs (AMD EPYC, Intel Xeon).", "the scattering's phase shifts, for any resonances, 3 runs: 57 to 77 s each on 16 vCPUs (AMD EPYC, Intel Xeon).", "HSE06 relaxation in VASP (63 atoms): 1,575 s on 32 vCPUs (AMD EPYC).", "HSE06 single point, with the orbitals' phases, in VASP (63 atoms): 756 s on 32 vCPUs (AMD EPYC).", "HSE06 force constants in VASP, 5 runs (63 atoms): 2,019 to 3,426 s each on 32 vCPUs (AMD EPYC, Intel Xeon).", "PBEsol relaxation in VASP (63 atoms): 591 s on 16 vCPUs (Intel Xeon).", "PBEsol force constants in VASP (63 atoms): 3,519 s on 16 vCPUs (AMD EPYC)."]}